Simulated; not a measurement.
{"formula": "SrZrO3", "space_group": "P4/mbm", "property": "phonon spectrum", "method": {"name": "harmonic phonons by finite displacements in r²SCAN", "program": "Our DFT code for the forces and phonopy 4.13 for the interpolation, with our own scripts for the force constants and sums", "known_error": "In our tests of r²SCAN, 11 of 136 crystals with a measured structure had an imaginary mode, and in 7 crystals whose lowest mode was at 20i to 73i cm⁻¹, VASP's lay within 9 cm⁻¹ of it."}, "notes": ["The force constants are from frozen waves at 12 distinct wavevectors, on a superlattice that is at least 16 Å across.", "The LO–TO splitting is from Born charges and ε∞ found by perturbation theory in our DFT code with r²SCAN.", "The zone's boundary is listed only where a wave doubles the cell.", "The dispersion's lines are in the reciprocal axes of the conventional cell, and run from Γ up to the wave that doubles the primitive cell. A point with * is interpolated, which is least sure for the lowest branches, and can make a real mode imaginary. At ζ = 0 the longitudinal modes have their shift for that direction.", "A negative frequency is an imaginary one.", "The remaining notes are on the crystal's structure and ground state.", "The gap in r²SCAN is typically 20 to 30% too narrow, by our tests."], "caution": "Some of these results are doubtful; see the notes after them.", "values": {"has_imaginary_modes": true, "most_imaginary_frequency_cm-1": -111, "most_imaginary_at": "Z", "highest_frequency_cm-1": 809, "optical_frequencies_at_gamma_cm-1": [35, 35, 92, 92, 93, 147, 149, 153, 153, 200, 200, 216, 222, 251, 257, 257, 295, 295, 362, 362, 436, 506, 509, 509, 533, 564, 771], "frequencies_at_zone_boundary_cm-1": {"Z": [-111, -111, 71, 71, 122, 122, 131, 131, 132, 166, 216, 216, 220, 236, 252, 252, 262, 313, 323, 323, 381, 381, 407, 454, 495, 495, 554, 560, 754, 809], "A": [-23, -23, 62, 62, 97, 97, 108, 108, 145, 145, 222, 222, 245, 245, 256, 256, 300, 300, 369, 369, 392, 392, 417, 417, 478, 478, 566, 566, 786, 786], "X": [56, 56, 93, 93, 107, 107, 132, 132, 147, 147, 155, 155, 246, 246, 247, 247, 264, 264, 286, 286, 300, 300, 431, 431, 521, 521, 535, 535, 744, 744], "R": [58, 58, 75, 75, 95, 95, 132, 132, 141, 141, 193, 193, 235, 235, 279, 279, 301, 301, 347, 347, 372, 372, 423, 423, 524, 524, 549, 549, 788, 788], "M": [81, 81, 101, 101, 113, 113, 128, 128, 154, 154, 186, 186, 194, 194, 228, 228, 278, 278, 284, 284, 298, 298, 455, 455, 494, 494, 520, 520, 731, 731]}, "dispersion_cm-1": {"(ζ, 0, 0)": {"ζ = 0": [0, 0, 0, 35, 59, 92, 93, 135, 147, 149, 153, 154, 200, 216, 222, 230, 251, 257, 295, 295, 358, 362, 394, 436, 506, 509, 533, 564, 718, 771], "ζ = 1/4*": [41, 57, 58, 72, 91, 100, 110, 131, 147, 149, 156, 157, 224, 228, 229, 236, 253, 261, 282, 285, 338, 343, 410, 437, 511, 514, 530, 556, 721, 766], "ζ = 1/2": [56, 56, 93, 93, 107, 107, 132, 132, 147, 147, 155, 155, 246, 246, 247, 247, 264, 264, 286, 286, 300, 300, 431, 431, 521, 521, 535, 535, 744, 744]}, "(ζ, ζ, 0)": {"ζ = 0": [0, 0, 0, 35, 59, 92, 93, 135, 147, 149, 153, 154, 200, 216, 222, 230, 251, 257, 295, 295, 358, 362, 394, 436, 506, 509, 533, 564, 718, 771], "ζ = 1/4": [55, 71, 73, 79, 105, 107, 122, 143, 146, 147, 154, 173, 196, 222, 250, 251, 258, 261, 272, 290, 303, 337, 426, 445, 502, 514, 527, 543, 726, 754], "ζ = 1/2": [81, 81, 101, 101, 113, 113, 128, 128, 154, 154, 186, 186, 194, 194, 228, 228, 278, 278, 284, 284, 298, 298, 455, 455, 494, 494, 520, 520, 731, 731]}, "(0, 0, ζ)": {"ζ = 0": [0, 0, 0, 35, 35, 92, 92, 93, 149, 153, 153, 164, 200, 200, 216, 251, 257, 257, 295, 295, 362, 362, 401, 436, 506, 509, 509, 564, 740, 771], "ζ = 1/4": [39, 39, 57, 57, 91, 91, 117, 130, 142, 142, 202, 220, 220, 225, 225, 233, 239, 242, 320, 320, 369, 369, 423, 428, 503, 503, 544, 559, 749, 792], "ζ = 1/2": [-111, -111, 71, 71, 122, 122, 131, 131, 132, 166, 216, 216, 220, 236, 252, 252, 262, 313, 323, 323, 381, 381, 407, 454, 495, 495, 554, 560, 754, 809]}}, "density_of_states": {"bin_width_cm-1": 50, "percent_of_modes": [1, 14, 14, 8, 13, 11, 7, 4, 7, 2, 9, 3, 0, 0, 2, 5, 0], "percent_imaginary": 1.3}, "mean_frequency_cm-1": null, "zero_point_energy_meV_per_atom": null, "vibrational_entropy_J_per_K_mol_atoms": null, "isochoric_heat_capacity_J_per_K_mol_atoms": null}, "structure": {"cell": {"a": 5.775, "c": 4.185}, "sites": [["Sr", "2c", 0, 0.5, 0.5], ["Zr", "2a", 0, 0, 0], ["O", "2b", 0, 0, 0.5], ["O", "4g", 0.1941, 0.6941, 0]], "relaxed_in": "r²SCAN", "starting_structure": "a calculated one from the Materials Project"}, "ground_state": {"method": "r²SCAN", "program": "our DFT code", "energy_above_hull_meV_per_atom": 17, "magnetic_order": "none"}, "notes_on_the_results": {"notes": ["There are imaginary modes at 3 of the 12 wavevectors that were calculated. The lowest calculated mode is 111i cm⁻¹ at Z. It has 87% of its kinetic energy on O and 13% on Sr. O moves furthest. So the crystal would distort at 0 K, unless zero-point motion prevents it. Heat can make such a structure stable, which harmonic phonons can't show.", "The optical frequencies at Γ are without the shift of the longitudinal modes, which takes none above the highest.", "The sums over the modes don't count as values, since they need every mode to be real. With every imaginary mode, which is 1.3% of all, taken as a real one of the same size, the sums over the zone give a mean frequency of 292 cm⁻¹, a zero-point energy of 54.2 meV per atom, and at 298 K an entropy of 25.2 and a heat capacity of 20.5 J/(K·mol of atoms). The lowest gap in the spectrum runs from 455 to 478 cm⁻¹.", "The remaining notes are on the crystal's structure and ground state.", "The crystal lies 17 meV per atom above another structure of this formula, a measured one (COD 1528398) in space group Pnma."]}, "run_times": {"this_property": ["Our DFT code, r²SCAN single point, 27 runs: from 8 s (10 atoms, 64 k-points) to 22 s (20 atoms, 32 k-points) on 4 vCPUs (AMD EPYC), summing to 7.4 min.", "Our DFT code, r²SCAN single point, 29 runs (40 atoms, 16 k-points): 8 to 21 s each on 16 vCPUs, summing to 6.4 min.", "Our DFT code, r²SCAN DFPT permittivity and Born charges with their ground state (10 atoms, 72 k-points, further k-points of its own for the field's response): 26 s on 4 vCPUs (AMD EPYC).", "phonopy, phonon spectrum and thermal properties from given force constants (10 atoms): 2 s on 4 vCPUs (AMD EPYC).", "phonopy, phonon density of states from given force constants (10 atoms): 2 s on 4 vCPUs (AMD EPYC).", "phonopy, phonon dispersion from given force constants (10 atoms): 1 s on 4 vCPUs (AMD EPYC).", "Together these used 2.2 vCPU-hours."]}}